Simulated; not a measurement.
{"formula": "Li2S", "space_group": "Fm-3m", "property": "relaxed structure and ground state", "method": {"name": "BEEF-vdW", "program": "VASP 6.6.1", "in_general": "The crystal is relaxed with density functional theory in VASP, a plane-wave PAW code, using BEEF-vdW, a nonlocal van der Waals functional that was trained on molecules, solids and surfaces, with spin. DFT starts from a learned potential's guess (PET-MAD or PET-OMat) where that lies near the starting structure, and from the starting structure too where the guess goes far. A few collinear magnetic orders are tried wherever a moment survives, and the relaxation keeps the starting symmetry unless such an order lowers it. All this is at 0 K, for perfectly ordered crystals, without zero-point energy, spin–orbit coupling or a Hubbard U. VASP gives the energies, forces and stresses, and our own optimiser moves the atoms and the cell, with the stress corrected for the finite cutoff."}, "values": {"volume_Å3_per_atom": 15.49, "density_g_per_cm3": 1.64, "formation_energy_eV_per_atom": -1.407, "band_gap_eV": 3.65, "least_direct_gap_eV": 4.49, "magnetic_order": "none"}, "structure": {"cell": {"a": 5.707}, "sites": [["Li", "8c", 0.25, 0.25, 0.25], ["S", "4a", 0, 0, 0]], "relaxed_in": "BEEF-vdW", "starting_structure": "a measured one from the Crystallography Open Database", "before_relaxation": {"space_group": "Fm-3m", "cell": {"a": 5.723}, "sites": [["Li", "8c", 0.25, 0.25, 0.25], ["S", "4a", 0, 0, 0]]}}, "measured": ["Measured at an unlisted temperature: a = 5.723 Å (Solid State Ionics, Proc. Symp. A2 Int. Conf. Adv. Mater. 1991, 325, 1992; COD 1539542). The relaxed volume is 0.8% smaller."], "notes_on_the_results": {"notes": ["Relaxed Li₂S: space group Fm-3m, 3 atoms in the primitive cell, 15.49 Å³ per atom, 1.64 g/cm³", "Neighbours: Li has 4 S at 2.47 Å [LiS₄ tetrahedron]. S has 8 Li at 2.47 Å [SLi₈ cube]. The shortest Li–Li distance is 2.85 Å.", "Formation energy: −1.407 eV per atom, from bcc Li (space group Im-3m) and orthorhombic S₈ (space group Fddd).", "Magnetism: no moments survive from a start with parallel spins.", "Band gap (BEEF-vdW): 3.65 eV, indirect, from Γ to X. The least direct gap is 4.49 eV, at Γ."]}, "run_times": {"this_calculation": ["VASP, BEEF-vdW single point, 2 runs (3 atoms): 8 s (432 k-points) and 10 s (5×5×5 k-mesh, spin-polarised, light settings) on 16 vCPUs.", "The learned potential PET-OMat, finite-difference Hessian to precondition DFT's relaxation (3 atoms): 8 s on 4 vCPUs (Intel Xeon).", "VASP, BEEF-vdW relaxation (3 atoms, 5×5×5 k-mesh, 3 steps): 15 s on 16 vCPUs (Intel Xeon).", "VASP, BEEF-vdW single point with band energies (3 atoms, 6×6×6 k-mesh, bands at 56 k-points): 14 s on 16 vCPUs (AMD EPYC).", "Together these used 13 vCPU-minutes."]}}